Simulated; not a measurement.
{"formula": "BaZn5", "space_group": "P6/mmm", "property": "orbital make-up of the electronic states", "method": {"name": "r²SCAN, with Löwdin's projections of the states", "program": "our DFT code", "known_error": "In our tests on 61 crystals, our DFT code and VASP agreed within 0.05 eV on a centre and 1 point on a share nine times in ten, but another choice of orbitals often changes a share by 10 to 60% of itself, and typically moves a centre by 0.1 eV, or by 0.3 for an early metal's d and 0.7 for a metal's p."}, "notes": ["Our DFT code projects the states on free atoms' orbitals, made orthogonal by Löwdin's method, and our own script averages over energy, so counts and shares are approximate.", "A shell's centre is the mean energy of the middle 80% of its filled states, over all its element's atoms, and its marks are the means around their 10% and 90% points. Its count includes its share of the bonds, so a formally empty shell has one too.", "In our tests against measurement (in arXiv:1505.05245 and arXiv:2007.11150), r²SCAN put the d states of Zn and Cd 1.6 to 3.2 eV too high.", "Energies are from the Fermi level, and states are counted down to −17 eV. A shell may have gaps between its marks, so its centre is a mean and needn't be a level. Weight in a distant band can pull a mark far out, and the centre too.", "Densities of states are of both spins, and are converged to about 5%, except beside narrow peaks and in dips. Those at the Fermi level are averaged over about 0.1 eV, so beside a steep edge they take in its tail.", "The empty d shell of Ba is projected on for the shares, and not for the counts.", "The d shell of Ba is wide enough to take in part of the neighbours' states, so its weight at the Fermi level can be too high.", "These states are calculated without spin–orbit coupling, which would split Ba 5p."], "caution": "Some of these results are doubtful; see the notes after them.", "structure": {"cell": {"a": 5.668, "c": 4.24}, "sites": [["Ba", "1a", 0, 0, 0], ["Zn", "2c", "1/3", "2/3", 0], ["Zn", "3g", 0.5, 0, 0.5]], "relaxed_in": "r²SCAN", "starting_structure": "a calculated one from the Alexandria database"}, "values": {"filled_shells": {"Ba 5p": {"electrons_per_atom": 6.0, "centre_eV": -13.46, "lower_mark_eV": -13.6, "upper_mark_eV": -12.7}, "Zn 3d": {"electrons_per_atom": 10.0, "centre_eV": -7.46, "lower_mark_eV": -8.0, "upper_mark_eV": -7.0}}, "states_at_the_fermi_level_per_eV_per_atom": 0.42, "mean_states_per_eV_per_atom_in_ranges_from_the_fermi_level": {"−1.5 to 0 eV": 0.38, "−0.3 to 0 eV": 0.47, "0 to 0.3 eV": 0.38, "0 to 1.5 eV": 0.32}, "shares_at_the_fermi_level_percent": {"Ba 5d": 35, "Zn 3d": 1, "the rest": 64}, "states_at_the_fermi_level_per_eV_per_atom_of_its_element": {"Ba 5d": 0.86, "Zn 3d": 0.007}}, "ground_state": {"method": "r²SCAN", "program": "our DFT code", "energy_above_hull_meV_per_atom": 80, "magnetic_order": "none"}, "notes_on_the_results": {"notes": ["Within 1.5 eV of the Fermi level the density of states, per eV and atom and averaged over about 0.1 eV, is highest (0.50) at −0.25 eV. Within 1.5 eV of the Fermi level it is lowest (0.26) at −1.25 eV.", "The rest of the states lies in shells that aren't named, such as most elements' outer s, or in no orbital, as between the atoms. At the Fermi level it is so large that the named shells are a poor description. Most metals' empty p shells aren't projected on, so their neighbours' counts and shares take in part of that weight.", "The remaining notes are on the crystal's structure and ground state.", "The crystal lies 80 meV per atom above another structure of this formula, one from the Materials Project in space group Cmcm."]}, "run_times": {"this_property": ["Our DFT code, r²SCAN single point with density of states, 2 runs (6 atoms, 441 k-points, 3,136-point k-mesh for the density of states): 39 s each on 4 vCPUs (Intel Xeon).", "Of these, the runs added for the analysis of the shells (methods run: r²SCAN) used 2.6 vCPU-minutes.", "Of these, the runs added for the analysis of the Fermi level (methods run: r²SCAN) used 2.6 vCPU-minutes.", "A calculation may also rest on runs that weren't added for it."]}}